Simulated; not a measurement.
{"formula": "La5V2O12", "space_group": "C2", "property": "magnetic ordering temperature, exchange couplings and magnons", "method": {"name": "r²SCAN+U (U = 1 eV on V) fit to collinear orders' energies, with a classical Monte Carlo", "program": "The DFT code and UppASD 6.0.2", "known_error": "On oxides and fluorides with a U it was mostly too low, and came within a quarter of the measured ordering temperature for 7 of 9 in our first test but only 1 of 11 in a second, where it gave 0.1 to 2 times the measured one, and it was far too high for a ferromagnetic iodide."}, "notes": ["These values belong to the calculated collinear order, which may well not be the real one, and another order would have others.", "The couplings are from the energies of collinear orders, with the relaxed crystal held. 10 runs were made, in cells of up to 38 atoms. The k-meshes have 18 to 25 points.", "The model leaves out anisotropy, which can hold a collinear order against a small gain.", "The Curie–Weiss temperature is much rougher than an ordering temperature, and can have the wrong sign where couplings compete.", "A coupling's neighbours are the number of such pairs that an atom of its first site has, on average.", "With the same couplings, quantum spins S would have mean-field and Curie–Weiss temperatures (S + 1)/S times as large as these classical ones.", "With a U the couplings and magnons may still be too strong. Classical spins order too low, which can hide that in the temperature.", "An element's sites are numbered as they come in the structure.", "The remaining notes are on the crystal's structure and ground state.", "r²SCAN+U can choose the wrong magnetic order, or give one to a crystal that really has none.", "A U can give moments to a compound with one d electron that really has none, as it does the metal SrVO₃, and VO₂, whose ions really pair.", "With a U, an order of the d orbitals can distort a crystal far more than it really does."], "caution": "Some of these results are doubtful; see the notes after them.", "structure": {"cell": {"a": 12.693, "b": 6.089, "c": 7.764, "beta": 107.44}, "sites": [["La", "2a", 0, 0, 0], ["La", "4c", 0.1879, 0.4974, 0.8554], ["La", "4c", 0.1917, 0.4995, 0.3353], ["V", "2b", 0, 0.2006, 0.5], ["V", "2b", 0, 0.7274, 0.5], ["O", "4c", 0.0013, 0.5022, 0.3333], ["O", "4c", 0.0015, 0.0182, 0.672], ["O", "4c", 0.1501, 0.2599, 0.5726], ["O", "4c", 0.1507, 0.7478, 0.573], ["O", "4c", 0.1552, 0.7502, 0.0808], ["O", "4c", 0.1557, 0.2483, 0.0816]], "relaxed_in": "r²SCAN+U (U = 1 eV on V)", "starting_structure": "a calculated one from the Alexandria database"}, "values": {"curie_temperature_K": null, "mean_field_temperature_K": null, "curie_weiss_temperature_K": 1.4, "model_keeps_the_order": false, "magnon_bandwidth_meV": null, "mean_spins_with_what_they_induce_μB": {"V2": 1.0}, "chief_couplings": [{"pair": "V2–V2", "distance_Å": 6.09, "neighbours": 2, "J_meV": 0.22}, {"pair": "V2–V2", "distance_Å": 7.04, "neighbours": 4, "J_meV": 0.01}, {"pair": "V2–V2", "distance_Å": 7.76, "neighbours": 2, "J_meV": -0.05}]}, "ground_state": {"method": "r²SCAN+U", "program": "dft", "energy_above_hull_meV_per_atom": 26, "magnetic_order": "ferromagnetic", "kind_of_order_is_decided_in_this_method": false}, "notes_on_the_results": {"notes": ["They are fitted to E = −Σ J e·e over pairs of unit vectors, so a positive J favours parallel spins. There are 4 couplings, out to 9.0 Å, which take in those of longer bonds. Of the couplings, 1 is too small to tell from none, and taken as none. The fit misses the energies by 0.01 meV per spin, where those energies span 0.57 meV per spin. One of the orders lies 0.11 meV per spin below the calculated order.", "All of one atom's couplings add up to: V2 +0.37 meV.", "Cooled in UppASD, the model ends in another collinear order, 0.11 meV per spin below this order. That gain is 37.3% of the cooled state's energy. In that state the V2–V2 pairs at 7.76 Å that are parallel in this order have a mean cosine of −1.00.", "In a classical Monte Carlo (UppASD) the cooled state orders at 1.2 K, against 2.3 K in mean field. Since that state isn't the collinear order that was calculated, neither of its temperatures is given as a value.", "The remaining notes are on the crystal's structure and ground state.", "The crystal's relaxation began in space group C2/m with 19 atoms in the primitive cell, and didn't keep that symmetry.", "The magnetic order is undecided, since the lowest states are too close to rank with confidence.", "The gap depends on the order: in r²SCAN+U and on the same k-points, another state, with opposed spins and no net moment, has a gap that is 0.06 eV wider."]}, "run_times": {"this_property": ["r²SCAN+U single point, 10 runs (38 atoms, spin-polarised): from 34 s (18 k-points) to 94 s (25 k-points) on 16 vCPUs, summing to 9.5 min.", "UppASD, classical Heisenberg Monte Carlo temperature scan with the model's ground state (1 spin and 4 couplings per cell, supercells of some thousands of spins): 38 s on 16 vCPUs (Intel Xeon).", "Together these used 2.7 vCPU-hours."]}}